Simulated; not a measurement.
{"formula": "Cd2(AsO4)F", "space_group": "C2/c", "property": "effective masses", "method": {"name": "r²SCAN without spin–orbit coupling or phonons, as the bare bands' conductivity masses, averaged over each edge's carriers at 300 K", "program": "The DFT code and BoltzTraP2 26.3.1", "known_error": "We have no test on bands as narrow as its holes', whose masses depend strongly on the functional, and whose real carriers often hop as small polarons, while in our tests the electrons' masses of 12 semiconductors were 8% off HSE06's."}, "notes": ["A carrier's mass is the harmonic mean over directions.", "The distance to the next band is the least at one k-point, among the states within 0.1 eV of the edge.", "Coordinates of k are in the reciprocal axes of the conventional cell.", "The remaining notes are on the crystal's structure and ground state.", "The gap in r²SCAN is typically 20 to 30% too narrow, by our tests."], "values": {"electron_mass_mₑ": 0.34, "electron_masses_by_direction_mₑ": {"at 17° from a": 0.35, "across that direction": 0.33}, "electron_density_of_states_mass_mₑ": 0.33, "effective_density_of_conduction_states_at_300_K_per_cm3": 4.8e+18, "conduction_bottom_at": "Γ", "distance_to_the_next_conduction_band_eV": 2.27, "hole_mass_mₑ": 3.3, "hole_masses_by_direction_mₑ": {"along b": 2.0, "at 2° from c": 3.1, "at 2° from the normal to the bc plane": 11}, "hole_density_of_states_mass_mₑ": 4.8, "effective_density_of_valence_states_at_300_K_per_cm3": 2.7e+20, "valence_top_at": "zone-boundary point k = (0.5, 0.5, 0)", "distance_to_the_next_valence_band_eV": 0.02}, "structure": {"cell": {"a": 14.292, "b": 6.872, "c": 10.762, "beta": 120.62}, "sites": [["Cd", "8f", 0.0513, 0.2413, 0.4893], ["Cd", "8f", 0.153, 0.395, 0.8478], ["As", "8f", 0.1771, 0.0929, 0.3073], ["O", "8f", 0.0824, 0.0332, 0.1365], ["O", "8f", 0.1305, 0.2872, 0.3565], ["O", "8f", 0.1937, 0.0879, 0.9228], ["O", "8f", 0.2049, 0.3508, 0.6846], ["F", "8f", 0.0114, 0.4156, 0.8894]], "relaxed_in": "r²SCAN", "starting_structure": "a measured one from the Crystallography Open Database"}, "ground_state": {"method": "r²SCAN", "program": "dft", "energy_above_hull_meV_per_atom": 0, "magnetic_order": "none"}, "run_times": {"this_property": ["r²SCAN single point with band energies, 6 runs (32 atoms, 30 k-points): from 14 s (bands at 37 k-points) to 88 s (bands at 320 k-points) on 16 vCPUs (AMD EPYC), summing to 4.7 min.", "BoltzTraP2, band interpolation and Boltzmann transport (32 atoms, 7 bands, 437 irreducible k-points): 13 s on 4 vCPUs (AMD EPYC).", "Together these used 77 vCPU-minutes."]}}